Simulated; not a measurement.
{"formula": "In3GaBi2", "space_group": "Pmc2_1", "property": "optical response and colour of a metal", "method": {"name": "r²SCAN+rVV10", "program": "dft", "known_error": "In our tests on 21 metals, its reflectance near 633 nm missed the measured one by 4 percentage points in the median, but by 19 to 28 in copper, TiN and AuAl₂, and in an earlier test by 38 in VN."}, "notes": ["The spectrum is that of independent particles, without local fields or spin–orbit coupling. The free electrons' damping isn't calculated, but taken as 0.1 eV. The transitions between bands are smeared by 0.1 eV, and their lifetimes, which would smooth peaks and dips, are left out.", "A reflectance is a flat surface's at normal incidence, and the colour is that of its mirror reflection in daylight. They and ε are means over polarisations. The film is free-standing and has that mean ε, and the sunlight is AM1.5G. The sphere is far smaller than the wavelength, and a value for a range is a mean over photon energy.", "The lowest plasmon is taken as the first energy at which ε₁ rises through zero with an ε₂ under 2, or under 5 if that zero is sharp. The strongest peak of energy loss can lie far higher. Over 8 eV ε₁ often grazes zero, so the plasmon can be many eV wide, and another zero could have counted. Its energy hasn't been tested against measurement."], "caution": "The crystal's structure or ground state is in some doubt; see the notes after the results.", "values": {"unscreened_plasma_energy_of_free_electrons_eV": 5.29, "least_unscreened_plasma_energy_over_polarisations_eV": 4.74, "polarisation_of_plasmon_and_onset": "along b", "lowest_plasmon_eV": 11.85, "interband_onset_eV": null, "reflectance_percent": {"450 nm": 75, "550 nm": 75, "633 nm": 77, "650 nm": 77}, "permittivity_at_633_nm": {"ε1": -25, "ε2": 31}, "interband_ε2": {"0.5 eV": 138, "0.75 eV": 94, "1 eV": 81, "1.25 eV": 63, "1.5 eV": 54, "2 eV": 29, "3 eV": 14, "5 eV": 3.1}, "plasmonic_quality_−ε1/ε2_at_633_nm": 0.81, "colour_CIELAB": {"L*": 89, "a*": 1, "b*": 0, "C*": 1}, "sunlight_absorbed_by_an_opaque_piece_percent": 23, "daylight_through_a_10_nm_film_percent": 13, "width_of_hyperbolic_range_eV": 0.0, "absorption_of_a_small_sphere_in_water_um2_per_um3": {"400 to 700 nm": 8.1, "700 to 1350 nm": 2.0}, "mean_interband_ε2_from_800_to_2500_nm": 82}, "structure": {"cell": {"a": 5.036, "b": 9.989, "c": 6.575}, "sites": [["In", "2a", 0, 0.0024, 0], ["In", "2a", 0, 0.3473, 0.4676], ["In", "2b", 0.5, 0.1603, 0.8054], ["Ga", "2b", 0.5, 0.4998, 0.2635], ["Bi", "2a", 0, 0.3437, 0.9323], ["Bi", "2b", 0.5, 0.1853, 0.3317]], "relaxed_in": "r²SCAN+rVV10", "starting_structure": "a calculated one from the Alexandria database"}, "ground_state": {"method": "r²SCAN+rVV10", "program": "dft", "energy_above_hull_meV_per_atom": 97, "magnetic_order": "none"}, "notes_on_the_results": {"notes": ["The free electrons' plasma energy is 5.29 eV (4.7 along a, 6.2 along b and 4.7 along c). The plasmon is given for light polarised along b, where the crystal conducts best. With the transitions between bands, the lowest plasmon lies at 11.85 eV, where that polarisation's ε₁ rises through zero and ε₂, with the free electrons' part, is 0.33.", "For light polarised along b, the ε₂ of the transitions between bands is already over 1 at 0.3 eV, the lowest energy that is looked at, so no onset is given. A clear window, in which it stays under 1 just above the plasmon, is looked for only where the plasmon lies under 5 eV.", "At 633 nm, depending on the polarisation, it reflects 78% along a, 78% along b and 74% along c, a contrast of 4 points.", "The absorption of a small sphere of it in water has no strong, clear peak between 0.5 and 5 eV, but rises to 68 μm² per μm³ by 5 eV. The sphere's plasmon needs ε₁ near −3.5 and a small ε₂.", "From 0.86 eV to 1.30 eV, ε₁ is negative for one polarisation and positive for another. But to count as hyperbolic it has to be larger in size than ε₂ in both, and no such range is 0.05 eV wide. Within that stretch it comes nearest at 1.00 eV, where ε is −21 + 93i along a, −54 + 92i along b and 7.5 + 66i along c.", "The remaining notes are on the crystal's structure and ground state.", "The crystal's relaxation moved far from the starting structure."]}, "run_times": {"this_property": ["r²SCAN+rVV10 single point with independent-particle optics (12 atoms, 180 k-points, 90-point k-mesh for the optics, 175 bands, k·p interpolation between the k-points): 82 s on 16 vCPUs (Intel Xeon)."]}}